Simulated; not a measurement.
{"material": "amorphous Si₅₆B₄₄ oxynitride with 54% N", "family": "silicate glasses and oxynitrides", "design": {"base": "Si", "second": "B", "second_percent": 44, "third": null, "third_percent": 0, "fourth": null, "fourth_percent": 0, "nitrogen": 54}, "nominal_atomic_percent": {"B": 18.32, "N": 31.51, "O": 26.85, "Si": 23.32}, "method": "One cell of this glass, which learned potentials quenched from the melt and DFT then relaxed. One cell's values scatter about the glass's. Springs kept the hot anions from pairing. So fast a quench leaves more disorder than a real glass has, and the composition may really crystallise or unmix. VASP then calculated the cells in r²SCAN+rVV10 at one k-point, without spin. A cell counts as relaxed if no force is over 0.15 eV/Å. A learned potential proposes how the ions follow a strain or a field, and directions in which it slides are pinned. That can leave one cell's modulus a fifth too high. The moduli are Voigt's averages, an upper bound. Neighbours are counted within 1.32 times the cation's usual distance to its three nearest anions, and their means are over the cations. The mean bond length averages each kind of bond's median. The formation energy is from the elements' crystals and molecules, whose runs had their own cutoff and k-meshes, with no correction. The electrons' responses are plain r²SCAN's. The spectrum is of independent electrons on a finer mesh, with the empty bands raised by HSE06's shift. Tauc's line is fitted where α is 30,000 to 200,000 per cm, and no gap is given where it ends well below the cells' lowest transitions. The index is at 633 nm, from ε∞ in a finite field, with that spectrum's dispersion.", "check_against_measurements": {"summary": "Against measurements on dense films and bulk glasses of oxides and oxynitrides, this method's mean error, and its root-mean-square error in a change, were: density 1% low and 5% (45 cases); Young's modulus 18% low and 21% (29 cases); index 1% high and 3% (34 cases); dielectric constant κ 3% low and 37% (76 cases); Tauc gap 13% low and 23% (31 cases, and 1 with no value). Over amorphous materials of all sorts, they were 1% high and 2% for 50 bond lengths, and 1% high and 13% for 53 coordination numbers. No formation energy or thermal conductivity was compared.", "properties": {"density": {"bar": "met", "least_change_taken_as_resolved": "12%"}, "Young's modulus": {"bar": "missed, with an error in a change of 21% (23% among films), against a bar of 11% and 64% for predicting no change", "least_change_taken_as_resolved": "26%"}, "refractive index": {"bar": "missed, with an error in a change of 4.1% among films, against a bar of 3.5% and 19% for predicting no change", "least_change_taken_as_resolved": "7%"}, "dielectric constant κ": {"bar": "missed, with an error in a change of 37% (45% among films), against a bar of 15% and 90% for predicting no change", "least_change_taken_as_resolved": "57%"}, "Tauc gap": {"bar": "missed, with an error in a change of 23%, against a bar of 9% and 39% for predicting no change", "least_change_taken_as_resolved": "26%"}, "mean bond length": {"bar": "missed, with an error in a change of 2.7% among films, against a bar of 2% and 22% for predicting no change", "least_change_taken_as_resolved": "4%"}, "mean coordination number": {"bar": "missed, with an error in a change of 13% (15% among films), against a bar of 10% and 69% for predicting no change", "least_change_taken_as_resolved": "17%"}}}, "atoms_in_the_cell": {"B": 19, "N": 33, "O": 27, "Si": 24}, "density_g_per_cm3": 2.395, "youngs_modulus_gpa": 133.567, "mean_coordination": 3.535, "mean_bond_length_angstrom": 1.596, "formation_energy_ev_per_atom": -1.738, "bulk_modulus_gpa": 91.734, "shear_modulus_gpa": 53.115, "failures": [], "structure_from_the_learned_potential": {"cubic_cell_side_angstrom": 10.702, "positions_angstrom": {"B": [[1.252, 7.41, 1.752], [0.238, 6.491, 6.705], [9.77, 7.759, 0.464], [6.276, 3.537, 10.504], [9.104, 9.975, 0.37], [9.691, 7.249, 8.721], [3.852, 9.359, 6.815], [4.185, 0.933, 1.636], [1.817, 3.233, 2.744], [0.233, 0.39, 8.343], [0.574, 10.62, 0.022], [3.834, 7.723, 4.841], [2.775, 0.929, 3.691], [8.53, 3.405, 8.171], [9.523, 5.59, 4.665], [2.076, 9.633, 5.421], [5.043, 5.317, 4.566], [8.569, 10.277, 8.738], [8.308, 5.699, 2.479]], "N": [[7.267, 2.531, 0.291], [1.037, 1.138, 7.458], [5.844, 6.408, 7.99], [4.666, 0.47, 0.335], [8.592, 8.645, 0.636], [3.777, 4.644, 7.517], [4.955, 6.529, 0.014], [10.461, 10.233, 1.023], [3.459, 0.154, 2.65], [1.098, 0.245, 9.577], [4.379, 6.427, 5.279], [8.556, 4.317, 2.039], [9.055, 4.231, 4.982], [3.287, 1.968, 8.968], [5.212, 3.166, 9.655], [3.122, 8.658, 5.716], [8.597, 0.195, 10.115], [9.787, 10.276, 7.981], [2.496, 4.719, 9.671], [5.824, 4.215, 1.271], [5.271, 8.859, 9.457], [10.503, 7.544, 1.648], [7.805, 4.352, 7.496], [10.349, 7.578, 7.464], [9.169, 2.53, 8.841], [2.623, 3.979, 1.747], [7.337, 6.493, 1.73], [0.673, 9.747, 5.824], [2.323, 0.322, 4.888], [1.622, 8.587, 2.584], [3.249, 10.16, 7.763], [6.052, 4.82, 5.533], [0.375, 3.506, 2.944]], "O": [[7.345, 2.36, 5.654], [3.298, 7.115, 8.537], [8.781, 8.956, 5.744], [9.793, 9.76, 3.493], [10.47, 6.222, 5.427], [5.272, 9.25, 6.811], [7.396, 0.055, 4.39], [3.633, 8.832, 0.976], [9.82, 2.311, 0.771], [2.04, 6.517, 1.132], [9.0, 6.218, 3.562], [8.461, 6.673, 8.751], [7.592, 8.455, 3.362], [10.295, 7.489, 9.925], [4.045, 8.104, 3.522], [4.603, 4.657, 3.465], [5.784, 0.699, 8.588], [7.059, 4.941, 10.036], [6.746, 2.424, 3.121], [4.495, 2.209, 1.978], [1.25, 5.763, 7.266], [0.236, 2.16, 5.315], [7.522, 9.631, 8.184], [0.264, 4.686, 0.552], [2.429, 2.274, 3.506], [6.126, 9.134, 1.379], [9.097, 1.836, 3.666]], "Si": [[5.893, 9.821, 8.202], [1.882, 4.989, 0.544], [7.37, 8.219, 1.782], [8.712, 1.906, 10.32], [0.96, 0.81, 5.806], [3.697, 3.632, 8.948], [6.221, 5.784, 0.634], [2.412, 0.678, 8.375], [4.811, 7.222, 9.231], [7.603, 1.623, 4.236], [7.213, 3.261, 1.819], [7.513, 3.982, 5.807], [4.811, 1.478, 9.623], [2.569, 5.69, 8.226], [3.246, 9.117, 2.515], [8.389, 9.476, 4.286], [10.086, 9.101, 6.721], [4.953, 9.463, 0.295], [4.985, 5.614, 6.717], [10.11, 3.725, 1.529], [7.255, 5.65, 8.515], [10.073, 2.986, 4.258], [0.026, 9.127, 2.367], [4.313, 3.791, 2.119]]}}, "structure_relaxed_by_dft": {"cubic_cell_side_angstrom": 10.713, "positions_angstrom": {"B": [[1.254, 7.417, 1.76], [0.242, 6.496, 6.71], [9.78, 7.76, 0.476], [6.274, 3.52, 10.527], [9.12, 9.984, 0.377], [9.708, 7.262, 8.74], [3.843, 9.362, 6.839], [4.186, 0.938, 1.63], [1.822, 3.239, 2.749], [0.231, 0.374, 8.348], [0.564, 10.637, 0.033], [3.836, 7.74, 4.853], [2.775, 0.935, 3.693], [8.543, 3.418, 8.17], [9.552, 5.6, 4.667], [2.073, 9.636, 5.423], [5.054, 5.331, 4.57], [8.579, 10.284, 8.751], [8.326, 5.715, 2.478]], "N": [[7.279, 2.529, 0.295], [1.03, 1.134, 7.465], [5.857, 6.418, 8.003], [4.66, 0.473, 0.326], [8.604, 8.654, 0.633], [3.786, 4.655, 7.529], [4.957, 6.533, 0.019], [10.477, 10.238, 1.04], [3.45, 0.162, 2.64], [1.091, 0.247, 9.595], [4.39, 6.447, 5.284], [8.571, 4.331, 2.032], [9.071, 4.241, 4.982], [3.29, 1.969, 8.958], [5.215, 3.156, 9.669], [3.119, 8.663, 5.733], [8.641, 0.196, 10.127], [9.8, 10.27, 7.997], [2.509, 4.726, 9.686], [5.833, 4.218, 1.258], [5.279, 8.865, 9.467], [10.517, 7.547, 1.661], [7.812, 4.368, 7.499], [10.337, 7.571, 7.463], [9.174, 2.548, 8.855], [2.627, 3.989, 1.75], [7.351, 6.501, 1.722], [0.667, 9.744, 5.829], [2.312, 0.316, 4.879], [1.624, 8.6, 2.598], [3.241, 10.154, 7.795], [6.064, 4.831, 5.538], [0.38, 3.51, 2.949]], "O": [[7.362, 2.366, 5.668], [3.317, 7.12, 8.538], [8.77, 8.964, 5.748], [9.787, 9.757, 3.498], [10.512, 6.221, 5.423], [5.271, 9.253, 6.824], [7.401, 0.061, 4.38], [3.629, 8.849, 0.972], [9.836, 2.323, 0.772], [2.048, 6.536, 1.123], [9.018, 6.226, 3.565], [8.478, 6.684, 8.788], [7.58, 8.46, 3.358], [10.308, 7.511, 9.942], [4.045, 8.12, 3.525], [4.626, 4.67, 3.461], [5.794, 0.693, 8.591], [7.072, 4.955, 10.042], [6.747, 2.437, 3.125], [4.499, 2.218, 1.97], [1.254, 5.778, 7.294], [0.217, 2.139, 5.319], [7.531, 9.632, 8.203], [0.272, 4.698, 0.557], [2.437, 2.284, 3.516], [6.129, 9.16, 1.38], [9.099, 1.848, 3.66]], "Si": [[5.904, 9.821, 8.213], [1.889, 5.005, 0.548], [7.372, 8.229, 1.77], [8.727, 1.912, 10.33], [0.955, 0.797, 5.813], [3.704, 3.634, 8.958], [6.237, 5.791, 0.624], [2.4, 0.671, 8.387], [4.825, 7.225, 9.245], [7.607, 1.632, 4.243], [7.23, 3.268, 1.822], [7.529, 3.994, 5.812], [4.813, 1.47, 9.622], [2.576, 5.697, 8.24], [3.247, 9.131, 2.516], [8.379, 9.477, 4.285], [10.079, 9.101, 6.725], [4.954, 9.474, 0.291], [4.999, 5.629, 6.728], [10.125, 3.738, 1.535], [7.274, 5.665, 8.523], [10.087, 2.989, 4.261], [0.023, 9.128, 2.376], [4.323, 3.802, 2.122]]}}, "run_times": ["melt and quench on the learned potential PET-MAD-S 1.6 (with VASP's single points, to correct its pressure), 6 runs (96 to 103 atoms): 6,275 to 7,249 s each on 4 vCPUs (AMD EPYC).", "r²SCAN+rVV10 relaxation in VASP, 6 runs (96 to 103 atoms): 212 to 2,183 s each on 16 vCPUs (AMD EPYC, Intel Xeon).", "r²SCAN response to a field in VASP, 4 runs (96 to 101 atoms): 585 to 920 s each on 16 vCPUs (AMD EPYC, Intel Xeon).", "r²SCAN+rVV10 force constants in VASP, 4 runs (96 to 101 atoms): 418 to 1,001 s each on 16 vCPUs (AMD EPYC).", "r²SCAN+rVV10 elastic constants in VASP, 6 runs (96 to 103 atoms): 452 to 676 s each on 16 vCPUs (AMD EPYC, Intel Xeon).", "HSE06 levels in VASP, 4 runs (96 to 101 atoms): 59 to 152 s each on 16 vCPUs (AMD EPYC, Intel Xeon).", "r²SCAN optical spectrum in VASP, 4 runs (96 to 101 atoms): 306 to 554 s each on 16 vCPUs (AMD EPYC, Intel Xeon)."]}